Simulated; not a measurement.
{"series": "an interstitial at one place by the interface (at atom O212) in a stack of monoclinic HfO₂(001) on amorphous SiO₂, by its element", "what_changes": "its element", "about": "These values are gathered from the members' own records, and the series may have further members that aren't given here. A pair of members is compared in the methods that have both. The methods disagree on it if two put it in opposite orders, each by more than any stated margin, and it's otherwise too close to tell if one is within that margin. Signs are counted likewise. A percentage is null where the mean size is within the margin. Agreement between methods doesn't show that they're right.", "quantities": [{"quantity": "the formation energy of charge +2, in eV, with atoms exchanged with their elements and the Fermi level at the valence edge of monoclinic HfO₂"}, {"quantity": "the formation energy of charge 0, in eV, with atoms exchanged with their elements"}, {"quantity": "the formation energy of charge +3, in eV, with atoms exchanged with their elements and the Fermi level at the valence edge of monoclinic HfO₂"}, {"quantity": "the formation energy of charge +1, in eV, with atoms exchanged with their elements and the Fermi level at the valence edge of monoclinic HfO₂"}, {"quantity": "the formation energy of charge −3, in eV, with atoms exchanged with their elements and the Fermi level at the valence edge of monoclinic HfO₂"}, {"quantity": "the formation energy of charge −1, in eV, with atoms exchanged with their elements and the Fermi level at the valence edge of monoclinic HfO₂"}, {"quantity": "the formation energy of charge −2, in eV, with atoms exchanged with their elements and the Fermi level at the valence edge of monoclinic HfO₂"}, {"quantity": "the level +1/0, in eV over the valence edge of monoclinic HfO₂", "methods_and_checks": ["Plane-wave PAW DFT, with waves that fade out about a cutoff of 510 eV and end at 561, the one k-point (¼, ¼, ¼) and 0.01 eV of Gaussian smearing. The meta-GGA r²SCAN and the screened hybrid HSE06 each relaxed all the atoms, at a fixed lattice. Each cell is a periodic stack of 200 to 350 atoms or so, and a charge's images are corrected for in a model of layered dielectrics. Each charge has the lowest form that a search found near that site with the charge kept at the defect. Where a level lies outside the stack's gap, one of its charges is only metastable, and may lie several eV over a form that gives its carrier to the bands. A layer's band edges are calculated apart, in the same functional on a k-mesh, and lined up by the potential at its inner atoms. They are the bulk material's, and lack a thin layer's confinement, though a monolayer's are those of the lone sheet. A crystal's have r²SCAN's shift from spin–orbit coupling, which nothing else has, and a glass's lie in the tails of its bands. Against 10 measured levels of dangling bonds at Si and SiC under SiO₂, HSE06 was 0.58 eV off on average (28% of the gap). That failed our check, as it did no better between like cases than predicting no change. On Si its +1/0 levels were on average 0.31 eV too low (28%), and its 0/−1 levels 0.13 eV too high (12%). On SiC those of a C adatom over a second-layer C, which may not be the measured centre, were 2.01 eV too high (62%). Against 46 measured levels of main-group defects in bulk crystals, placed in the middle of such stacks' channels, HSE06 gave a value for 43, and was 0.13 eV off on average (7% of the gap). That missed our marks, but beat predicting no change between like cases. Against 24 measured levels of transition metals placed likewise, HSE06 was 0.18 eV off on average (13% of the gap). That passed our check. Against 9 measured levels in insulators, which are less surely assigned, HSE06 gave a value for 7, and was 0.54 eV off on average (8% of the insulator's calculated gap), mostly too low. That missed our marks, but beat predicting no change between like cases. Against 36 measured valence offsets at insulators, HSE06 was 0.73 eV off on average (36% of their size), mostly too low. That missed our marks, but beat predicting no change between like cases. HSE06's isotropic hyperfine couplings were a median of 22% from 9 measured ones. That missed our marks, but beat predicting no change between like cases."], "members": [{"member": "interstitial B, in charge +1, 0.8 Å into the amorphous SiO₂ from interface 2, monoclinic HfO₂(001) over amorphous SiO₂; in charge 0, 0.0 Å into the amorphous SiO₂ from interface 2, monoclinic HfO₂(001) over amorphous SiO₂ (started beside O212)", "note": "In HSE06 these two charges are never the lowest together. A cell of twice the area moves HSE06's energy of charge −3 by -0.25 eV, so the values aren't converged to better than that.", "HSE06": 5.05, "HISS": 5.74, "TASK": 4.08, "r²SCAN": 4.27}, {"member": "interstitial C, in charge +1, 1.6 Å into the amorphous SiO₂ from interface 2, monoclinic HfO₂(001) over amorphous SiO₂; in charge 0, 0.8 Å into the amorphous SiO₂ from interface 2, monoclinic HfO₂(001) over amorphous SiO₂ (started beside O212)", "note": "In HSE06 these atoms have left their sites in the clean stack, by up to 1.9 Å: in charge +4 and +3, Si187; in charge +2, O216; in charge +1, O134 and Si164. The energies and levels of such a charge include that rearrangement. In HSE06's charge +2 and +1 the added atom has pushed one of the stack's own over 2 Å away. The place given is the added atom's, and the trap may lie several Å from it. A cell of twice the area moves HSE06's energy of charge +4 by +0.17 eV and +3 by +0.15 eV, so the values aren't converged to better than that.", "HSE06": 3.43, "HISS": 4.17, "TASK": 2.97, "r²SCAN": 2.7}, {"member": "interstitial Cl, in charge +1, 0.7 Å into the monoclinic HfO₂ from interface 2, monoclinic HfO₂(001) over amorphous SiO₂; in charge 0, 0.6 Å into the monoclinic HfO₂ from interface 2, monoclinic HfO₂(001) over amorphous SiO₂ (started beside O212)", "note": "In HSE06 these two charges are never the lowest together.", "HSE06": 1.94, "HISS": 2.45, "TASK": 1.02, "r²SCAN": 1.07}, {"member": "interstitial Cu, in charge +1, 0.2 Å into the monoclinic HfO₂ from interface 2, monoclinic HfO₂(001) over amorphous SiO₂; in charge 0, 0.7 Å into the amorphous SiO₂ from interface 2, monoclinic HfO₂(001) over amorphous SiO₂ (started beside O212)", "note": "In charge 0 and −1 the atoms ended in different forms in HSE06 and r²SCAN, so part of their difference is one of structure.", "HSE06": 4.51, "HISS": 5.3, "TASK": 4.41, "r²SCAN": 4.28}, {"member": "interstitial F, in charge +1, 2.8 Å into the monoclinic HfO₂ from interface 2, monoclinic HfO₂(001) over amorphous SiO₂; in charge 0, 2.4 Å into the monoclinic HfO₂ from interface 2, monoclinic HfO₂(001) over amorphous SiO₂ (started beside O212)", "note": "In HSE06 these two charges are never the lowest together. In HSE06 these atoms have left their sites in the clean stack, by up to 1.8 Å: in charge +1 and 0, O95. The energies and levels of such a charge include that rearrangement. In HSE06's charge +1 the stack's own anions have bonded to each other (O55–O95), which takes two holes. A level that makes such a bond may be the stack's own, and the search reaches it beside only some defects.", "HISS": 2.39, "TASK": 0.86, "r²SCAN": 0.8}, {"member": "interstitial H, in charge +1, 0.6 Å into the amorphous SiO₂ from interface 2, monoclinic HfO₂(001) over amorphous SiO₂; in charge 0, 0.2 Å into the amorphous SiO₂ from interface 2, monoclinic HfO₂(001) over amorphous SiO₂ (started beside O212)", "note": "In HSE06 these two charges are never the lowest together. In HSE06 these atoms have left their sites in the clean stack, by up to 2.5 Å: in charge 0, Si187. The energies and levels of such a charge include that rearrangement. In HSE06's charge 0 the defect's rebonding has left Si187 short of a bond, about 4 Å away and 1.5 Å into the amorphous SiO₂ from interface 2, monoclinic HfO₂(001) over amorphous SiO₂. In charge 0 an unpaired electron is centred there. A carrier on such an atom counts as staying at the defect, but the place given and the model of the images don't follow it there. In HSE06's charge 0 the H is no atom or hydride, but still a proton on an anion, and each electron beyond charge +1 lies on the stack's own atoms beside it.", "HSE06": 4.71, "HISS": 5.37, "r²SCAN": 3.84}, {"member": "interstitial K, in charge +1, 0.2 Å into the monoclinic HfO₂ from interface 2, monoclinic HfO₂(001) over amorphous SiO₂; in charge 0, 0.3 Å into the monoclinic HfO₂ from interface 2, monoclinic HfO₂(001) over amorphous SiO₂ (started beside O212)", "HSE06": 5.36, "HISS": 6.03, "TASK": 5.07}, {"member": "interstitial Li, in charge +1, 4.3 Å into the amorphous SiO₂ from interface 2, monoclinic HfO₂(001) over amorphous SiO₂; in charge 0, 0.1 Å into the monoclinic HfO₂ from interface 2, monoclinic HfO₂(001) over amorphous SiO₂ (started beside O212)", "note": "In HSE06 these two charges are never the lowest together. In HSE06's charge −1 the defect's rebonding has left Si187 short of a bond, about 4 Å away and 0.9 Å into the amorphous SiO₂ from interface 2, monoclinic HfO₂(001) over amorphous SiO₂. A carrier on such an atom counts as staying at the defect, but the place given and the model of the images don't follow it there. ", "HSE06": 5.61, "HISS": 6.31, "TASK": 5.85, "r²SCAN": 4.77}, {"member": "interstitial N, in charge +1, 0.3 Å into the amorphous SiO₂ from interface 2, monoclinic HfO₂(001) over amorphous SiO₂; in charge 0, 0.2 Å into the amorphous SiO₂ from interface 2, monoclinic HfO₂(001) over amorphous SiO₂ (started beside O212)", "note": "In HSE06 these two charges are never the lowest together. In HSE06 these atoms have left their sites in the clean stack, by up to 2.2 Å: in charge +3 and +2, Si187; in charge −2 and −3, O95 and O212. The energies and levels of such a charge include that rearrangement. In HSE06's charge −2 and −3 the added atom has pushed one of the stack's own over 2 Å away. The place given is the added atom's, and the trap may lie several Å from it.", "HSE06": 0.93, "HISS": 1.4, "TASK": 0.69, "r²SCAN": 0.29}, {"member": "interstitial Na, in charge +1, 4.3 Å into the amorphous SiO₂ from interface 2, monoclinic HfO₂(001) over amorphous SiO₂; in charge 0, 0.0 Å into the monoclinic HfO₂ from interface 2, monoclinic HfO₂(001) over amorphous SiO₂ (started beside O212)", "note": "In HSE06 these two charges are never the lowest together. In HSE06 these atoms have left their sites in the clean stack, by up to 1.5 Å: in charge +1, Si187. The energies and levels of such a charge include that rearrangement. In HSE06's charge +1 the stack has rebonded well beyond the defect, and an atom over 5 Å away has moved by over 1 Å. Its energy and levels include that rearrangement. A cell of twice the area moves HSE06's energy of charge +1 by -0.18 eV, so the values aren't converged to better than that."}, {"member": "interstitial O, in charge +1, 1.9 Å into the monoclinic HfO₂ from interface 2, monoclinic HfO₂(001) over amorphous SiO₂; in charge 0, 2.2 Å into the monoclinic HfO₂ from interface 2, monoclinic HfO₂(001) over amorphous SiO₂ (started beside O212)", "note": "In HSE06 these atoms have left their sites in the clean stack, by up to 1.6 Å: in charge −1 and −2, Si159. The energies and levels of such a charge include that rearrangement.", "HSE06": 0.09, "HISS": 0.49, "TASK": -0.46}]}, {"quantity": "the level +1/−1, in eV over the valence edge of monoclinic HfO₂", "methods_and_checks": ["Plane-wave PAW DFT, with waves that fade out about a cutoff of 510 eV and end at 561, the one k-point (¼, ¼, ¼) and 0.01 eV of Gaussian smearing. The meta-GGA r²SCAN and the screened hybrid HSE06 each relaxed all the atoms, at a fixed lattice. Each cell is a periodic stack of 200 to 350 atoms or so, and a charge's images are corrected for in a model of layered dielectrics. Each charge has the lowest form that a search found near that site with the charge kept at the defect. Where a level lies outside the stack's gap, one of its charges is only metastable, and may lie several eV over a form that gives its carrier to the bands. A layer's band edges are calculated apart, in the same functional on a k-mesh, and lined up by the potential at its inner atoms. They are the bulk material's, and lack a thin layer's confinement, though a monolayer's are those of the lone sheet. A crystal's have r²SCAN's shift from spin–orbit coupling, which nothing else has, and a glass's lie in the tails of its bands. Against 10 measured levels of dangling bonds at Si and SiC under SiO₂, HSE06 was 0.58 eV off on average (28% of the gap). That failed our check, as it did no better between like cases than predicting no change. On Si its +1/0 levels were on average 0.31 eV too low (28%), and its 0/−1 levels 0.13 eV too high (12%). On SiC those of a C adatom over a second-layer C, which may not be the measured centre, were 2.01 eV too high (62%). Against 46 measured levels of main-group defects in bulk crystals, placed in the middle of such stacks' channels, HSE06 gave a value for 43, and was 0.13 eV off on average (7% of the gap). That missed our marks, but beat predicting no change between like cases. Against 24 measured levels of transition metals placed likewise, HSE06 was 0.18 eV off on average (13% of the gap). That passed our check. Against 9 measured levels in insulators, which are less surely assigned, HSE06 gave a value for 7, and was 0.54 eV off on average (8% of the insulator's calculated gap), mostly too low. That missed our marks, but beat predicting no change between like cases. Against 36 measured valence offsets at insulators, HSE06 was 0.73 eV off on average (36% of their size), mostly too low. That missed our marks, but beat predicting no change between like cases. HSE06's isotropic hyperfine couplings were a median of 22% from 9 measured ones. That missed our marks, but beat predicting no change between like cases."], "members": [{"member": "interstitial B, in charge +1, 0.8 Å into the amorphous SiO₂ from interface 2, monoclinic HfO₂(001) over amorphous SiO₂; in charge −1, 1.1 Å into the amorphous SiO₂ from interface 2, monoclinic HfO₂(001) over amorphous SiO₂ (started beside O212)", "note": "A cell of twice the area moves HSE06's energy of charge −3 by -0.25 eV, so the values aren't converged to better than that.", "HSE06": 4.9, "HISS": 5.6, "TASK": 4.16, "r²SCAN": 4.12}, {"member": "interstitial Cl, in charge +1, 0.7 Å into the monoclinic HfO₂ from interface 2, monoclinic HfO₂(001) over amorphous SiO₂; in charge −1, 0.7 Å into the monoclinic HfO₂ from interface 2, monoclinic HfO₂(001) over amorphous SiO₂ (started beside O212)", "HSE06": 1.79, "HISS": 2.29, "TASK": 1.01, "r²SCAN": 1.0}, {"member": "interstitial Cu, in charge +1, 0.2 Å into the monoclinic HfO₂ from interface 2, monoclinic HfO₂(001) over amorphous SiO₂; in charge −1, 0.8 Å into the amorphous SiO₂ from interface 2, monoclinic HfO₂(001) over amorphous SiO₂ (started beside O212)", "note": "In charge 0 and −1 the atoms ended in different forms in HSE06 and r²SCAN, so part of their difference is one of structure.", "HSE06": 4.52, "HISS": 5.26, "TASK": 4.29, "r²SCAN": 3.75}, {"member": "interstitial F, in charge +1, 2.8 Å into the monoclinic HfO₂ from interface 2, monoclinic HfO₂(001) over amorphous SiO₂; in charge −1, 1.9 Å into the monoclinic HfO₂ from interface 2, monoclinic HfO₂(001) over amorphous SiO₂ (started beside O212)", "note": "In HSE06 these atoms have left their sites in the clean stack, by up to 1.8 Å: in charge +1 and 0, O95. The energies and levels of such a charge include that rearrangement. In HSE06's charge +1 the stack's own anions have bonded to each other (O55–O95), which takes two holes. A level that makes such a bond may be the stack's own, and the search reaches it beside only some defects.", "HSE06": 1.48, "HISS": 2.01, "TASK": 0.59, "r²SCAN": 0.64}, {"member": "interstitial H, in charge +1, 0.6 Å into the amorphous SiO₂ from interface 2, monoclinic HfO₂(001) over amorphous SiO₂; in charge −1, 0.5 Å into the amorphous SiO₂ from interface 2, monoclinic HfO₂(001) over amorphous SiO₂ (started beside O212)", "note": "In HSE06 these atoms have left their sites in the clean stack, by up to 2.5 Å: in charge 0, Si187. The energies and levels of such a charge include that rearrangement. In HSE06's charge 0 the defect's rebonding has left Si187 short of a bond, about 4 Å away and 1.5 Å into the amorphous SiO₂ from interface 2, monoclinic HfO₂(001) over amorphous SiO₂. In charge 0 an unpaired electron is centred there. A carrier on such an atom counts as staying at the defect, but the place given and the model of the images don't follow it there. In HSE06's charge 0 the H is no atom or hydride, but still a proton on an anion, and each electron beyond charge +1 lies on the stack's own atoms beside it.", "HSE06": 4.19, "HISS": 4.84, "TASK": 3.52, "r²SCAN": 3.3}, {"member": "interstitial Li, in charge +1, 4.3 Å into the amorphous SiO₂ from interface 2, monoclinic HfO₂(001) over amorphous SiO₂; in charge −1, 0.2 Å into the monoclinic HfO₂ from interface 2, monoclinic HfO₂(001) over amorphous SiO₂ (started beside O212)", "note": "In HSE06's charge −1 the defect's rebonding has left Si187 short of a bond, about 4 Å away and 0.9 Å into the amorphous SiO₂ from interface 2, monoclinic HfO₂(001) over amorphous SiO₂. A carrier on such an atom counts as staying at the defect, but the place given and the model of the images don't follow it there. ", "HSE06": 5.26, "HISS": 5.98, "TASK": 5.18, "r²SCAN": 4.46}, {"member": "interstitial Na, in charge +1, 4.3 Å into the amorphous SiO₂ from interface 2, monoclinic HfO₂(001) over amorphous SiO₂; in charge −1, 0.0 Å into the monoclinic HfO₂ from interface 2, monoclinic HfO₂(001) over amorphous SiO₂ (started beside O212)", "note": "In HSE06 these atoms have left their sites in the clean stack, by up to 1.5 Å: in charge +1, Si187. The energies and levels of such a charge include that rearrangement. In HSE06's charge +1 the stack has rebonded well beyond the defect, and an atom over 5 Å away has moved by over 1 Å. Its energy and levels include that rearrangement. A cell of twice the area moves HSE06's energy of charge +1 by -0.18 eV, so the values aren't converged to better than that."}]}, {"quantity": "the level +2/+1, in eV over the valence edge of monoclinic HfO₂", "methods_and_checks": ["Plane-wave PAW DFT, with waves that fade out about a cutoff of 510 eV and end at 561, the one k-point (¼, ¼, ¼) and 0.01 eV of Gaussian smearing. The meta-GGA r²SCAN and the screened hybrid HSE06 each relaxed all the atoms, at a fixed lattice. Each cell is a periodic stack of 200 to 350 atoms or so, and a charge's images are corrected for in a model of layered dielectrics. Each charge has the lowest form that a search found near that site with the charge kept at the defect. Where a level lies outside the stack's gap, one of its charges is only metastable, and may lie several eV over a form that gives its carrier to the bands. A layer's band edges are calculated apart, in the same functional on a k-mesh, and lined up by the potential at its inner atoms. They are the bulk material's, and lack a thin layer's confinement, though a monolayer's are those of the lone sheet. A crystal's have r²SCAN's shift from spin–orbit coupling, which nothing else has, and a glass's lie in the tails of its bands. Against 10 measured levels of dangling bonds at Si and SiC under SiO₂, HSE06 was 0.58 eV off on average (28% of the gap). That failed our check, as it did no better between like cases than predicting no change. On Si its +1/0 levels were on average 0.31 eV too low (28%), and its 0/−1 levels 0.13 eV too high (12%). On SiC those of a C adatom over a second-layer C, which may not be the measured centre, were 2.01 eV too high (62%). Against 46 measured levels of main-group defects in bulk crystals, placed in the middle of such stacks' channels, HSE06 gave a value for 43, and was 0.13 eV off on average (7% of the gap). That missed our marks, but beat predicting no change between like cases. Against 24 measured levels of transition metals placed likewise, HSE06 was 0.18 eV off on average (13% of the gap). That passed our check. Against 9 measured levels in insulators, which are less surely assigned, HSE06 gave a value for 7, and was 0.54 eV off on average (8% of the insulator's calculated gap), mostly too low. That missed our marks, but beat predicting no change between like cases. Against 36 measured valence offsets at insulators, HSE06 was 0.73 eV off on average (36% of their size), mostly too low. That missed our marks, but beat predicting no change between like cases. HSE06's isotropic hyperfine couplings were a median of 22% from 9 measured ones. That missed our marks, but beat predicting no change between like cases."], "members": [{"member": "interstitial B, in charge +2, 0.0 Å into the amorphous SiO₂ from interface 2, monoclinic HfO₂(001) over amorphous SiO₂; in charge +1, 0.8 Å into the amorphous SiO₂ from interface 2, monoclinic HfO₂(001) over amorphous SiO₂ (started beside O212)", "note": "In HSE06 these two charges are never the lowest together. A cell of twice the area moves HSE06's energy of charge −3 by -0.25 eV, so the values aren't converged to better than that.", "HSE06": 4.15, "HISS": 4.96, "TASK": 3.97, "r²SCAN": 3.35}, {"member": "interstitial C, in charge +2, 2.0 Å into the amorphous SiO₂ from interface 2, monoclinic HfO₂(001) over amorphous SiO₂; in charge +1, 1.6 Å into the amorphous SiO₂ from interface 2, monoclinic HfO₂(001) over amorphous SiO₂ (started beside O212)", "note": "In HSE06 these atoms have left their sites in the clean stack, by up to 1.9 Å: in charge +4 and +3, Si187; in charge +2, O216; in charge +1, O134 and Si164. The energies and levels of such a charge include that rearrangement. In HSE06's charge +2 and +1 the added atom has pushed one of the stack's own over 2 Å away. The place given is the added atom's, and the trap may lie several Å from it. A cell of twice the area moves HSE06's energy of charge +4 by +0.17 eV and +3 by +0.15 eV, so the values aren't converged to better than that.", "HSE06": 3.05, "HISS": 3.41, "TASK": 2.9, "r²SCAN": 2.24}, {"member": "interstitial Cu, in charge +2, 0.0 Å into the amorphous SiO₂ from interface 2, monoclinic HfO₂(001) over amorphous SiO₂; in charge +1, 0.2 Å into the monoclinic HfO₂ from interface 2, monoclinic HfO₂(001) over amorphous SiO₂ (started beside O212)", "note": "In charge 0 and −1 the atoms ended in different forms in HSE06 and r²SCAN, so part of their difference is one of structure.", "HSE06": 1.78, "HISS": 2.27, "TASK": 1.21, "r²SCAN": 1.04}, {"member": "interstitial H, in charge +2, 0.0 Å into the monoclinic HfO₂ from interface 2, monoclinic HfO₂(001) over amorphous SiO₂; in charge +1, 0.6 Å into the amorphous SiO₂ from interface 2, monoclinic HfO₂(001) over amorphous SiO₂ (started beside O212)", "note": "In HSE06 these atoms have left their sites in the clean stack, by up to 2.5 Å: in charge 0, Si187. The energies and levels of such a charge include that rearrangement. In HSE06's charge 0 the defect's rebonding has left Si187 short of a bond, about 4 Å away and 1.5 Å into the amorphous SiO₂ from interface 2, monoclinic HfO₂(001) over amorphous SiO₂. In charge 0 an unpaired electron is centred there. A carrier on such an atom counts as staying at the defect, but the place given and the model of the images don't follow it there. In HSE06's charge 0 the H is no atom or hydride, but still a proton on an anion, and each electron beyond charge +1 lies on the stack's own atoms beside it."}, {"member": "interstitial N, in charge +2, 0.9 Å into the monoclinic HfO₂ from interface 2, monoclinic HfO₂(001) over amorphous SiO₂; in charge +1, 0.3 Å into the amorphous SiO₂ from interface 2, monoclinic HfO₂(001) over amorphous SiO₂ (started beside O212)", "note": "In HSE06 these two charges are never the lowest together. In HSE06 these atoms have left their sites in the clean stack, by up to 2.2 Å: in charge +3 and +2, Si187; in charge −2 and −3, O95 and O212. The energies and levels of such a charge include that rearrangement. In HSE06's charge −2 and −3 the added atom has pushed one of the stack's own over 2 Å away. The place given is the added atom's, and the trap may lie several Å from it.", "HSE06": 1.65, "HISS": 2.17, "TASK": 0.78, "r²SCAN": 0.75}]}, {"quantity": "the level +3/+2, in eV over the valence edge of monoclinic HfO₂", "methods_and_checks": ["Plane-wave PAW DFT, with waves that fade out about a cutoff of 510 eV and end at 561, the one k-point (¼, ¼, ¼) and 0.01 eV of Gaussian smearing. The meta-GGA r²SCAN and the screened hybrid HSE06 each relaxed all the atoms, at a fixed lattice. Each cell is a periodic stack of 200 to 350 atoms or so, and a charge's images are corrected for in a model of layered dielectrics. Each charge has the lowest form that a search found near that site with the charge kept at the defect. Where a level lies outside the stack's gap, one of its charges is only metastable, and may lie several eV over a form that gives its carrier to the bands. A layer's band edges are calculated apart, in the same functional on a k-mesh, and lined up by the potential at its inner atoms. They are the bulk material's, and lack a thin layer's confinement, though a monolayer's are those of the lone sheet. A crystal's have r²SCAN's shift from spin–orbit coupling, which nothing else has, and a glass's lie in the tails of its bands. Against 10 measured levels of dangling bonds at Si and SiC under SiO₂, HSE06 was 0.58 eV off on average (28% of the gap). That failed our check, as it did no better between like cases than predicting no change. On Si its +1/0 levels were on average 0.31 eV too low (28%), and its 0/−1 levels 0.13 eV too high (12%). On SiC those of a C adatom over a second-layer C, which may not be the measured centre, were 2.01 eV too high (62%). Against 46 measured levels of main-group defects in bulk crystals, placed in the middle of such stacks' channels, HSE06 gave a value for 43, and was 0.13 eV off on average (7% of the gap). That missed our marks, but beat predicting no change between like cases. Against 24 measured levels of transition metals placed likewise, HSE06 was 0.18 eV off on average (13% of the gap). That passed our check. Against 9 measured levels in insulators, which are less surely assigned, HSE06 gave a value for 7, and was 0.54 eV off on average (8% of the insulator's calculated gap), mostly too low. That missed our marks, but beat predicting no change between like cases. Against 36 measured valence offsets at insulators, HSE06 was 0.73 eV off on average (36% of their size), mostly too low. That missed our marks, but beat predicting no change between like cases. HSE06's isotropic hyperfine couplings were a median of 22% from 9 measured ones. That missed our marks, but beat predicting no change between like cases."], "members": [{"member": "interstitial B, in charge +3, 0.1 Å into the amorphous SiO₂ from interface 2, monoclinic HfO₂(001) over amorphous SiO₂; in charge +2, 0.0 Å into the amorphous SiO₂ from interface 2, monoclinic HfO₂(001) over amorphous SiO₂ (started beside O212)", "note": "In HSE06 these two charges are never the lowest together. A cell of twice the area moves HSE06's energy of charge −3 by -0.25 eV, so the values aren't converged to better than that.", "HSE06": 4.38, "HISS": 4.96, "TASK": 4.22, "r²SCAN": 3.6}, {"member": "interstitial C, in charge +3, 0.6 Å into the monoclinic HfO₂ from interface 2, monoclinic HfO₂(001) over amorphous SiO₂; in charge +2, 2.0 Å into the amorphous SiO₂ from interface 2, monoclinic HfO₂(001) over amorphous SiO₂ (started beside O212)", "note": "In HSE06 these two charges are never the lowest together. In HSE06 these atoms have left their sites in the clean stack, by up to 1.9 Å: in charge +4 and +3, Si187; in charge +2, O216; in charge +1, O134 and Si164. The energies and levels of such a charge include that rearrangement. In HSE06's charge +2 and +1 the added atom has pushed one of the stack's own over 2 Å away. The place given is the added atom's, and the trap may lie several Å from it. A cell of twice the area moves HSE06's energy of charge +4 by +0.17 eV and +3 by +0.15 eV, so the values aren't converged to better than that.", "HSE06": 0.96, "HISS": 1.66, "TASK": -0.04, "r²SCAN": 0.21}, {"member": "interstitial N, in charge +3, 0.9 Å into the monoclinic HfO₂ from interface 2, monoclinic HfO₂(001) over amorphous SiO₂; in charge +2, 0.9 Å into the monoclinic HfO₂ from interface 2, monoclinic HfO₂(001) over amorphous SiO₂ (started beside O212)", "note": "In HSE06 these two charges are never the lowest together. In HSE06 these atoms have left their sites in the clean stack, by up to 2.2 Å: in charge +3 and +2, Si187; in charge −2 and −3, O95 and O212. The energies and levels of such a charge include that rearrangement. In HSE06's charge −2 and −3 the added atom has pushed one of the stack's own over 2 Å away. The place given is the added atom's, and the trap may lie several Å from it.", "HSE06": 1.49, "HISS": 1.86, "TASK": 0.95, "r²SCAN": 0.74}], "agreement": {"margin": 0.05, "HISS against HSE06": {"on_each_member's_sign": {"agree": 3, "disagree": 0}, "on_each_pair's_order": {"agree": 3, "disagree": 0}, "mean_difference": 0.55, "mean_absolute_difference_as_percent_of_the_mean_size": 24.2, "mean_absolute_difference_in_changes_between_members_as_percent_of_their_mean_size": 9.6}, "TASK against HSE06": {"on_each_member's_sign": {"agree": 2, "disagree": 0, "too_close_to_tell": 1}, "on_each_pair's_order": {"agree": 3, "disagree": 0}, "mean_difference": -0.567, "mean_absolute_difference_as_percent_of_the_mean_size": 24.9, "mean_absolute_difference_in_changes_between_members_as_percent_of_their_mean_size": 24.6}, "r²SCAN against HSE06": {"on_each_member's_sign": {"agree": 3, "disagree": 0}, "on_each_pair's_order": {"agree": 3, "disagree": 0}, "mean_difference": -0.76, "mean_absolute_difference_as_percent_of_the_mean_size": 33.4, "mean_absolute_difference_in_changes_between_members_as_percent_of_their_mean_size": 0.9}}}, {"quantity": "the level 0/−1, in eV over the valence edge of monoclinic HfO₂", "methods_and_checks": ["Plane-wave PAW DFT, with waves that fade out about a cutoff of 510 eV and end at 561, the one k-point (¼, ¼, ¼) and 0.01 eV of Gaussian smearing. The meta-GGA r²SCAN and the screened hybrid HSE06 each relaxed all the atoms, at a fixed lattice. Each cell is a periodic stack of 200 to 350 atoms or so, and a charge's images are corrected for in a model of layered dielectrics. Each charge has the lowest form that a search found near that site with the charge kept at the defect. Where a level lies outside the stack's gap, one of its charges is only metastable, and may lie several eV over a form that gives its carrier to the bands. A layer's band edges are calculated apart, in the same functional on a k-mesh, and lined up by the potential at its inner atoms. They are the bulk material's, and lack a thin layer's confinement, though a monolayer's are those of the lone sheet. A crystal's have r²SCAN's shift from spin–orbit coupling, which nothing else has, and a glass's lie in the tails of its bands. Against 10 measured levels of dangling bonds at Si and SiC under SiO₂, HSE06 was 0.58 eV off on average (28% of the gap). That failed our check, as it did no better between like cases than predicting no change. On Si its +1/0 levels were on average 0.31 eV too low (28%), and its 0/−1 levels 0.13 eV too high (12%). On SiC those of a C adatom over a second-layer C, which may not be the measured centre, were 2.01 eV too high (62%). Against 46 measured levels of main-group defects in bulk crystals, placed in the middle of such stacks' channels, HSE06 gave a value for 43, and was 0.13 eV off on average (7% of the gap). That missed our marks, but beat predicting no change between like cases. Against 24 measured levels of transition metals placed likewise, HSE06 was 0.18 eV off on average (13% of the gap). That passed our check. Against 9 measured levels in insulators, which are less surely assigned, HSE06 gave a value for 7, and was 0.54 eV off on average (8% of the insulator's calculated gap), mostly too low. That missed our marks, but beat predicting no change between like cases. Against 36 measured valence offsets at insulators, HSE06 was 0.73 eV off on average (36% of their size), mostly too low. That missed our marks, but beat predicting no change between like cases. HSE06's isotropic hyperfine couplings were a median of 22% from 9 measured ones. That missed our marks, but beat predicting no change between like cases."], "members": [{"member": "interstitial B, in charge 0, 0.0 Å into the amorphous SiO₂ from interface 2, monoclinic HfO₂(001) over amorphous SiO₂; in charge −1, 1.1 Å into the amorphous SiO₂ from interface 2, monoclinic HfO₂(001) over amorphous SiO₂ (started beside O212)", "note": "In HSE06 these two charges are never the lowest together. A cell of twice the area moves HSE06's energy of charge −3 by -0.25 eV, so the values aren't converged to better than that.", "HSE06": 4.74, "HISS": 5.45, "TASK": 4.24, "r²SCAN": 3.96}, {"member": "interstitial C, in charge 0, 0.8 Å into the amorphous SiO₂ from interface 2, monoclinic HfO₂(001) over amorphous SiO₂; in charge −1, 0.9 Å into the amorphous SiO₂ from interface 2, monoclinic HfO₂(001) over amorphous SiO₂ (started beside O212)", "note": "In HSE06 these atoms have left their sites in the clean stack, by up to 1.9 Å: in charge +4 and +3, Si187; in charge +2, O216; in charge +1, O134 and Si164. The energies and levels of such a charge include that rearrangement. In HSE06's charge +2 and +1 the added atom has pushed one of the stack's own over 2 Å away. The place given is the added atom's, and the trap may lie several Å from it. A cell of twice the area moves HSE06's energy of charge +4 by +0.17 eV and +3 by +0.15 eV, so the values aren't converged to better than that.", "HSE06": 3.61, "HISS": 4.19, "TASK": 3.1, "r²SCAN": 2.78}, {"member": "interstitial Cl, in charge 0, 0.6 Å into the monoclinic HfO₂ from interface 2, monoclinic HfO₂(001) over amorphous SiO₂; in charge −1, 0.7 Å into the monoclinic HfO₂ from interface 2, monoclinic HfO₂(001) over amorphous SiO₂ (started beside O212)", "note": "In HSE06 these two charges are never the lowest together.", "HSE06": 1.64, "r²SCAN": 0.94}, {"member": "interstitial Cu, in charge 0, 0.7 Å into the amorphous SiO₂ from interface 2, monoclinic HfO₂(001) over amorphous SiO₂; in charge −1, 0.8 Å into the amorphous SiO₂ from interface 2, monoclinic HfO₂(001) over amorphous SiO₂ (started beside O212)", "note": "In charge 0 and −1 the atoms ended in different forms in HSE06 and r²SCAN, so part of their difference is one of structure.", "HSE06": 4.53, "HISS": 5.22, "TASK": 4.17, "r²SCAN": 3.22}, {"member": "interstitial F, in charge 0, 2.4 Å into the monoclinic HfO₂ from interface 2, monoclinic HfO₂(001) over amorphous SiO₂; in charge −1, 1.9 Å into the monoclinic HfO₂ from interface 2, monoclinic HfO₂(001) over amorphous SiO₂ (started beside O212)", "note": "In HSE06 these two charges are never the lowest together. In HSE06 these atoms have left their sites in the clean stack, by up to 1.8 Å: in charge +1 and 0, O95. The energies and levels of such a charge include that rearrangement. In HSE06's charge +1 the stack's own anions have bonded to each other (O55–O95), which takes two holes. A level that makes such a bond may be the stack's own, and the search reaches it beside only some defects.", "HSE06": 1.15, "HISS": 1.63, "TASK": 0.33, "r²SCAN": 0.49}, {"member": "interstitial H, in charge 0, 0.2 Å into the amorphous SiO₂ from interface 2, monoclinic HfO₂(001) over amorphous SiO₂; in charge −1, 0.5 Å into the amorphous SiO₂ from interface 2, monoclinic HfO₂(001) over amorphous SiO₂ (started beside O212)", "note": "In HSE06 these two charges are never the lowest together. In HSE06 these atoms have left their sites in the clean stack, by up to 2.5 Å: in charge 0, Si187. The energies and levels of such a charge include that rearrangement. In HSE06's charge 0 the defect's rebonding has left Si187 short of a bond, about 4 Å away and 1.5 Å into the amorphous SiO₂ from interface 2, monoclinic HfO₂(001) over amorphous SiO₂. In charge 0 an unpaired electron is centred there. A carrier on such an atom counts as staying at the defect, but the place given and the model of the images don't follow it there. In HSE06's charge 0 the H is no atom or hydride, but still a proton on an anion, and each electron beyond charge +1 lies on the stack's own atoms beside it.", "HSE06": 3.68, "TASK": 3.23, "r²SCAN": 2.77}, {"member": "interstitial K, in charge 0, 0.3 Å into the monoclinic HfO₂ from interface 2, monoclinic HfO₂(001) over amorphous SiO₂; in charge −1, 0.3 Å into the monoclinic HfO₂ from interface 2, monoclinic HfO₂(001) over amorphous SiO₂ (started beside O212)", "HSE06": 5.42, "HISS": 6.19, "TASK": 5.25}, {"member": "interstitial Li, in charge 0, 0.1 Å into the monoclinic HfO₂ from interface 2, monoclinic HfO₂(001) over amorphous SiO₂; in charge −1, 0.2 Å into the monoclinic HfO₂ from interface 2, monoclinic HfO₂(001) over amorphous SiO₂ (started beside O212)", "note": "In HSE06 these two charges are never the lowest together. In HSE06's charge −1 the defect's rebonding has left Si187 short of a bond, about 4 Å away and 0.9 Å into the amorphous SiO₂ from interface 2, monoclinic HfO₂(001) over amorphous SiO₂. A carrier on such an atom counts as staying at the defect, but the place given and the model of the images don't follow it there. ", "HSE06": 4.9, "HISS": 5.65, "TASK": 4.5, "r²SCAN": 4.15}, {"member": "interstitial N, in charge 0, 0.2 Å into the amorphous SiO₂ from interface 2, monoclinic HfO₂(001) over amorphous SiO₂; in charge −1, 0.3 Å into the amorphous SiO₂ from interface 2, monoclinic HfO₂(001) over amorphous SiO₂ (started beside O212)", "note": "In HSE06 these atoms have left their sites in the clean stack, by up to 2.2 Å: in charge +3 and +2, Si187; in charge −2 and −3, O95 and O212. The energies and levels of such a charge include that rearrangement. In HSE06's charge −2 and −3 the added atom has pushed one of the stack's own over 2 Å away. The place given is the added atom's, and the trap may lie several Å from it.", "HSE06": 2.82, "TASK": 2.26, "r²SCAN": 2.07}, {"member": "interstitial Na, in charge 0, 0.0 Å into the monoclinic HfO₂ from interface 2, monoclinic HfO₂(001) over amorphous SiO₂; in charge −1, 0.0 Å into the monoclinic HfO₂ from interface 2, monoclinic HfO₂(001) over amorphous SiO₂ (started beside O212)", "note": "In HSE06 these two charges are never the lowest together. In HSE06 these atoms have left their sites in the clean stack, by up to 1.5 Å: in charge +1, Si187. The energies and levels of such a charge include that rearrangement. In HSE06's charge +1 the stack has rebonded well beyond the defect, and an atom over 5 Å away has moved by over 1 Å. Its energy and levels include that rearrangement. A cell of twice the area moves HSE06's energy of charge +1 by -0.18 eV, so the values aren't converged to better than that.", "HSE06": 5.43, "HISS": 6.2, "TASK": 5.13, "r²SCAN": 4.62}, {"member": "interstitial O, in charge 0, 2.2 Å into the monoclinic HfO₂ from interface 2, monoclinic HfO₂(001) over amorphous SiO₂; in charge −1, 0.8 Å into the amorphous SiO₂ from interface 2, monoclinic HfO₂(001) over amorphous SiO₂ (started beside O212)", "note": "In HSE06 these atoms have left their sites in the clean stack, by up to 1.6 Å: in charge −1 and −2, Si159. The energies and levels of such a charge include that rearrangement.", "HSE06": 1.55, "HISS": 2.0, "TASK": 0.5, "r²SCAN": 0.61}]}, {"quantity": "the level −1/−2, in eV over the valence edge of monoclinic HfO₂", "methods_and_checks": ["Plane-wave PAW DFT, with waves that fade out about a cutoff of 510 eV and end at 561, the one k-point (¼, ¼, ¼) and 0.01 eV of Gaussian smearing. The meta-GGA r²SCAN and the screened hybrid HSE06 each relaxed all the atoms, at a fixed lattice. Each cell is a periodic stack of 200 to 350 atoms or so, and a charge's images are corrected for in a model of layered dielectrics. Each charge has the lowest form that a search found near that site with the charge kept at the defect. Where a level lies outside the stack's gap, one of its charges is only metastable, and may lie several eV over a form that gives its carrier to the bands. A layer's band edges are calculated apart, in the same functional on a k-mesh, and lined up by the potential at its inner atoms. They are the bulk material's, and lack a thin layer's confinement, though a monolayer's are those of the lone sheet. A crystal's have r²SCAN's shift from spin–orbit coupling, which nothing else has, and a glass's lie in the tails of its bands. Against 10 measured levels of dangling bonds at Si and SiC under SiO₂, HSE06 was 0.58 eV off on average (28% of the gap). That failed our check, as it did no better between like cases than predicting no change. On Si its +1/0 levels were on average 0.31 eV too low (28%), and its 0/−1 levels 0.13 eV too high (12%). On SiC those of a C adatom over a second-layer C, which may not be the measured centre, were 2.01 eV too high (62%). Against 46 measured levels of main-group defects in bulk crystals, placed in the middle of such stacks' channels, HSE06 gave a value for 43, and was 0.13 eV off on average (7% of the gap). That missed our marks, but beat predicting no change between like cases. Against 24 measured levels of transition metals placed likewise, HSE06 was 0.18 eV off on average (13% of the gap). That passed our check. Against 9 measured levels in insulators, which are less surely assigned, HSE06 gave a value for 7, and was 0.54 eV off on average (8% of the insulator's calculated gap), mostly too low. That missed our marks, but beat predicting no change between like cases. Against 36 measured valence offsets at insulators, HSE06 was 0.73 eV off on average (36% of their size), mostly too low. That missed our marks, but beat predicting no change between like cases. HSE06's isotropic hyperfine couplings were a median of 22% from 9 measured ones. That missed our marks, but beat predicting no change between like cases."], "members": [{"member": "interstitial B, in charge −1, 1.1 Å into the amorphous SiO₂ from interface 2, monoclinic HfO₂(001) over amorphous SiO₂; in charge −2, 1.1 Å into the amorphous SiO₂ from interface 2, monoclinic HfO₂(001) over amorphous SiO₂ (started beside O212)", "note": "A cell of twice the area moves HSE06's energy of charge −3 by -0.25 eV, so the values aren't converged to better than that.", "HSE06": 5.52, "HISS": 6.27, "TASK": 5.06, "r²SCAN": 4.67}, {"member": "interstitial C, in charge −1, 0.9 Å into the amorphous SiO₂ from interface 2, monoclinic HfO₂(001) over amorphous SiO₂; in charge −2, 0.2 Å into the monoclinic HfO₂ from interface 2, monoclinic HfO₂(001) over amorphous SiO₂ (started beside O212)", "note": "In HSE06 these atoms have left their sites in the clean stack, by up to 1.9 Å: in charge +4 and +3, Si187; in charge +2, O216; in charge +1, O134 and Si164. The energies and levels of such a charge include that rearrangement. In HSE06's charge +2 and +1 the added atom has pushed one of the stack's own over 2 Å away. The place given is the added atom's, and the trap may lie several Å from it. A cell of twice the area moves HSE06's energy of charge +4 by +0.17 eV and +3 by +0.15 eV, so the values aren't converged to better than that.", "HSE06": 4.93, "HISS": 5.65, "TASK": 4.32, "r²SCAN": 4.03}, {"member": "interstitial N, in charge −1, 0.3 Å into the amorphous SiO₂ from interface 2, monoclinic HfO₂(001) over amorphous SiO₂; in charge −2, 0.1 Å into the monoclinic HfO₂ from interface 2, monoclinic HfO₂(001) over amorphous SiO₂ (started beside O212)", "note": "In HSE06 these two charges are never the lowest together. In HSE06 these atoms have left their sites in the clean stack, by up to 2.2 Å: in charge +3 and +2, Si187; in charge −2 and −3, O95 and O212. The energies and levels of such a charge include that rearrangement. In HSE06's charge −2 and −3 the added atom has pushed one of the stack's own over 2 Å away. The place given is the added atom's, and the trap may lie several Å from it.", "HSE06": 3.83, "HISS": 4.35, "TASK": 3.28, "r²SCAN": 2.81}, {"member": "interstitial O, in charge −1, 0.8 Å into the amorphous SiO₂ from interface 2, monoclinic HfO₂(001) over amorphous SiO₂; in charge −2, 0.9 Å into the amorphous SiO₂ from interface 2, monoclinic HfO₂(001) over amorphous SiO₂ (started beside O212)", "note": "In HSE06 these atoms have left their sites in the clean stack, by up to 1.6 Å: in charge −1 and −2, Si159. The energies and levels of such a charge include that rearrangement.", "HSE06": 1.6, "HISS": 2.23, "TASK": 0.89, "r²SCAN": 0.92}], "agreement": {"margin": 0.05, "HISS against HSE06": {"on_each_member's_sign": {"agree": 4, "disagree": 0}, "on_each_pair's_order": {"agree": 6, "disagree": 0}, "mean_difference": 0.655, "mean_absolute_difference_as_percent_of_the_mean_size": 16.5, "mean_absolute_difference_in_changes_between_members_as_percent_of_their_mean_size": 6.1}, "TASK against HSE06": {"on_each_member's_sign": {"agree": 4, "disagree": 0}, "on_each_pair's_order": {"agree": 6, "disagree": 0}, "mean_difference": -0.582, "mean_absolute_difference_as_percent_of_the_mean_size": 14.7}, "r²SCAN against HSE06": {"on_each_member's_sign": {"agree": 4, "disagree": 0}, "on_each_pair's_order": {"agree": 6, "disagree": 0}, "mean_difference": -0.862, "mean_absolute_difference_as_percent_of_the_mean_size": 21.7, "mean_absolute_difference_in_changes_between_members_as_percent_of_their_mean_size": 8.3}}}, {"quantity": "the level −2/−3, in eV over the valence edge of monoclinic HfO₂", "methods_and_checks": ["Plane-wave PAW DFT, with waves that fade out about a cutoff of 510 eV and end at 561, the one k-point (¼, ¼, ¼) and 0.01 eV of Gaussian smearing. The meta-GGA r²SCAN and the screened hybrid HSE06 each relaxed all the atoms, at a fixed lattice. Each cell is a periodic stack of 200 to 350 atoms or so, and a charge's images are corrected for in a model of layered dielectrics. Each charge has the lowest form that a search found near that site with the charge kept at the defect. Where a level lies outside the stack's gap, one of its charges is only metastable, and may lie several eV over a form that gives its carrier to the bands. A layer's band edges are calculated apart, in the same functional on a k-mesh, and lined up by the potential at its inner atoms. They are the bulk material's, and lack a thin layer's confinement, though a monolayer's are those of the lone sheet. A crystal's have r²SCAN's shift from spin–orbit coupling, which nothing else has, and a glass's lie in the tails of its bands. Against 10 measured levels of dangling bonds at Si and SiC under SiO₂, HSE06 was 0.58 eV off on average (28% of the gap). That failed our check, as it did no better between like cases than predicting no change. On Si its +1/0 levels were on average 0.31 eV too low (28%), and its 0/−1 levels 0.13 eV too high (12%). On SiC those of a C adatom over a second-layer C, which may not be the measured centre, were 2.01 eV too high (62%). Against 46 measured levels of main-group defects in bulk crystals, placed in the middle of such stacks' channels, HSE06 gave a value for 43, and was 0.13 eV off on average (7% of the gap). That missed our marks, but beat predicting no change between like cases. Against 24 measured levels of transition metals placed likewise, HSE06 was 0.18 eV off on average (13% of the gap). That passed our check. Against 9 measured levels in insulators, which are less surely assigned, HSE06 gave a value for 7, and was 0.54 eV off on average (8% of the insulator's calculated gap), mostly too low. That missed our marks, but beat predicting no change between like cases. Against 36 measured valence offsets at insulators, HSE06 was 0.73 eV off on average (36% of their size), mostly too low. That missed our marks, but beat predicting no change between like cases. HSE06's isotropic hyperfine couplings were a median of 22% from 9 measured ones. That missed our marks, but beat predicting no change between like cases."], "members": [{"member": "interstitial B, in charge −2, 1.1 Å into the amorphous SiO₂ from interface 2, monoclinic HfO₂(001) over amorphous SiO₂; in charge −3, 1.0 Å into the amorphous SiO₂ from interface 2, monoclinic HfO₂(001) over amorphous SiO₂ (started beside O212)", "note": "A cell of twice the area moves HSE06's energy of charge −3 by -0.25 eV, so the values aren't converged to better than that.", "HSE06": 6.21, "HISS": 7.06, "TASK": 5.86}, {"member": "interstitial N, in charge −2, 0.1 Å into the monoclinic HfO₂ from interface 2, monoclinic HfO₂(001) over amorphous SiO₂; in charge −3, 0.1 Å into the monoclinic HfO₂ from interface 2, monoclinic HfO₂(001) over amorphous SiO₂ (started beside O212)", "note": "In HSE06 these two charges are never the lowest together. In HSE06 these atoms have left their sites in the clean stack, by up to 2.2 Å: in charge +3 and +2, Si187; in charge −2 and −3, O95 and O212. The energies and levels of such a charge include that rearrangement. In HSE06's charge −2 and −3 the added atom has pushed one of the stack's own over 2 Å away. The place given is the added atom's, and the trap may lie several Å from it.", "HSE06": 2.6, "HISS": 3.32, "TASK": 1.96, "r²SCAN": 1.9}], "agreement": {"margin": 0.05, "HISS against HSE06": {"on_each_member's_sign": {"agree": 2, "disagree": 0}, "on_each_pair's_order": {"agree": 1, "disagree": 0}, "mean_difference": 0.785, "mean_absolute_difference_as_percent_of_the_mean_size": 17.8, "mean_absolute_difference_in_changes_between_members_as_percent_of_their_mean_size": 3.6}, "TASK against HSE06": {"on_each_member's_sign": {"agree": 2, "disagree": 0}, "on_each_pair's_order": {"agree": 1, "disagree": 0}, "mean_difference": -0.495, "mean_absolute_difference_as_percent_of_the_mean_size": 11.2, "mean_absolute_difference_in_changes_between_members_as_percent_of_their_mean_size": 8.0}}}]}